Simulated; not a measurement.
{"formula": "NbVAl6", "space_group": "P4/mmm", "property": "electric field gradients and quadrupole couplings", "method": {"name": "r²SCAN", "program": "dft", "known_error": "In our tests on 74 crystals, 83 quadrupole couplings of various elements lay typically 10% from the measured ones, and within 25% four times in five, though small ones can be far off."}, "notes": ["The gradients are for atoms at rest. Vzz is the tensor's principal value of largest size. A coupling is the size of eQVzz/h, for the isotope's tabulated quadrupole moment Q (Stone, IAEA, INDC(NDS)-0833, 2021). A site's number counts its element's sites in the structure's order."], "caution": "Some of these results are doubtful; see the notes after them.", "values": {"sites": {"Nb": {"Vzz_1e21_V_per_m2": -7.75, "asymmetry": 0.0, "isotope": "93Nb", "quadrupole_coupling_size_MHz": 60.0, "highest_NQR_line_MHz": 9.99}, "V": {"Vzz_1e21_V_per_m2": -4.81, "asymmetry": 0.0, "isotope": "51V", "quadrupole_coupling_size_MHz": 6.04, "highest_NQR_line_MHz": 1.29}, "Al1": {"Vzz_1e21_V_per_m2": 3.25, "asymmetry": 0.0, "Vzz_axis": "along c", "isotope": "27Al", "quadrupole_coupling_size_MHz": 11.5, "highest_NQR_line_MHz": 3.46}, "Al2": {"Vzz_1e21_V_per_m2": 4.02, "asymmetry": 0.0, "Vzz_axis": "along c", "isotope": "27Al", "quadrupole_coupling_size_MHz": 14.2, "highest_NQR_line_MHz": 4.27}, "Al3": {"Vzz_1e21_V_per_m2": -0.98, "asymmetry": 0.14, "Vzz_axis": "along c", "isotope": "27Al", "quadrupole_coupling_size_MHz": 3.49, "highest_NQR_line_MHz": 1.04}}}, "structure": {"cell": {"a": 3.793, "c": 8.405}, "sites": [["Nb", "1a", 0, 0, 0], ["V", "1d", 0.5, 0.5, 0.5], ["Al", "1b", 0, 0, 0.5], ["Al", "1c", 0.5, 0.5, 0], ["Al", "4i", 0, 0.5, 0.2566]], "relaxed_in": "r²SCAN", "starting_structure": "a guess, made by putting other elements into another crystal's structure, and relaxing or resizing it with learned potentials"}, "ground_state": {"method": "r²SCAN", "program": "dft", "energy_above_hull_meV_per_atom": 6, "magnetic_order": "none"}, "notes_on_the_results": {"notes": ["By Löwdin's projections, Al1's p orbital along the axis of Vzz holds 0.57 electrons, and the two across it 0.78 each on average; Al2's p orbital along the axis of Vzz holds 0.53 electrons, and the two across it 0.73 each on average; Al3's p orbital along the axis of Vzz holds 0.82 electrons, and the two across it 0.72 each on average. These counts move charge from anions to cations, so they compare only between sites with like neighbours, and to about 0.03 electron. In our tests such counts followed large changes of a gradient, but not always those of about 10%.", "At Nb and V, a coarser mesh of k-points may change the gradient by up to a quarter, or by 0.04 × 10²¹ V/m² where it is small."]}, "run_times": {"this_property": ["r²SCAN single point with electric field gradients (8 atoms, 3,150 k-points): 6 s on 16 vCPUs (AMD EPYC).", "r²SCAN single point with electric field gradients (8 atoms, 1,568 k-points): 15 s on 4 vCPUs (AMD EPYC).", "r²SCAN single point (8 atoms, 726 k-points): 11 s on 4 vCPUs (AMD EPYC).", "Together these used 3.3 vCPU-minutes."]}}